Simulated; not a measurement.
{"formula": "Cu6ZrWS8", "space_group": "F-43m", "property": "piezoelectric response", "method": {"name": "r²SCAN, from the Berry phases and stresses of strained cells, the Born charges and the vibrations at Γ, at 0 K", "program": "dft", "known_error": "In our tests of r²SCAN on three crystals like wurtzite, d₃₃ was 2 to 20% from the measured one, and a soft crystal's coefficients, or those whose electrons' and atoms' parts largely cancel, can be much further off."}, "notes": ["The coefficients are the independent ones of one domain, in Voigt's notation, with x along a and y in the plane of a and b. e is for a held strain, and d for a free crystal. Both change sign in the inverted crystal.", "The values leave out spin–orbit coupling.", "The remaining notes are on the crystal's structure and ground state.", "r²SCAN puts Cu's and Ag's filled d levels too high, so such a compound's gap is typically 0.6 to 1.1 eV too narrow, and can close."], "values": {"largest_longitudinal_e_C_per_m2": 0.14, "largest_longitudinal_d_pC_per_N": 3.6, "largest_shear_d_pC_per_N": 6.3, "size_of_hydrostatic_d_pC_per_N": 0.0, "largest_longitudinal_g_mV_m_per_N": 61.1, "largest_thickness_coupling_k2_percent": 0.5, "largest_shear_thickness_coupling_k2_percent": 1.3, "largest_clamped_film_e31f_C_per_m2": 0.17, "largest_harvesting_figure_GPa": 0.47, "e_C_per_m2": {"e14": 0.12}, "d_pC_per_N": {"d14": 6.3}, "elastic_constants_GPa": {"C11": 98.8, "C12": 14.7, "C44": 19.9}}, "structure": {"cell": {"a": 10.996}, "sites": [["Cu", "24f", 0.2539, 0, 0], ["Zr", "4a", 0, 0, 0], ["W", "4b", 0.5, 0.5, 0.5], ["S", "16e", 0.1258, 0.1258, 0.1258], ["S", "16e", 0.6185, 0.6185, 0.6185]], "relaxed_in": "r²SCAN", "starting_structure": "a calculated one, made by putting other elements into a structure from the Materials Project or the Crystallography Open Database and relaxing it with the learned potential PET-OMat"}, "ground_state": {"method": "r²SCAN", "program": "dft", "energy_above_hull_meV_per_atom": 32, "magnetic_order": "none"}, "notes_on_the_results": {"notes": ["The longitudinal e is largest in size along [111], at +0.14 C/m². Of that, −0.05 comes from the electrons with the atoms held, and +0.19 from the atoms' shifts, to which the vibration at 415 cm⁻¹ (66% S and 31% Zr, by kinetic energy) gives +0.20.", "A plate's most nearly longitudinal thickness vibration has a coupling k² of up to 0.5%, with the plate's normal along [111]. Along it, the static permittivity with the cell held is 6.6, and the stiffness against stretching is 69 GPa. A shear thickness vibration's k² is up to 1.3%, with the normal along [110]. Its motion is along (x, y, z) = (0.00, 0.00, 1.00), with an e of 0.12 C/m² in size and a stiffness at zero field of 19.9 GPa. The static permittivity along that normal is 6.6.", "In a film that its substrate holds in the plane, the transverse coefficient e₃₁,f, which is the charge on its faces for a stretch in the plane, is up to 0.17 C/m² in size, with the film's normal along (x, y, z) = (0.39, 0.39, 0.84). With that normal, e₃₁,f is −0.17 C/m² for a stretch along (x, y, z) = (0.71, −0.71, 0.00), against −0.04 for one across that. Of the −0.17, +0.05 comes from the electrons with the atoms held, and −0.22 from the atoms' shifts, to which the vibration at 415 cm⁻¹ (66% S and 31% Zr, by kinetic energy) gives −0.23. The harvesting figure e₃₁,f²/ε is up to 0.47 GPa, with the normal along (x, y, z) = (0.39, 0.39, 0.84), where the film's relative permittivity is 6.7.", "In size, the largest longitudinal d is 3.6 pC/N, along [111]. The largest voltage coefficient g of a plate with electrodes on its faces, which is d over the free crystal's permittivity, both along its normal, is 61.1 mV m/N, along [111]. The largest shear coefficient of any cut is 6.3 pC/N in size, with the field along [001], and the shear in the plane normal to the field. The crystal isn't polar, so an equal pressure on all sides gives no polarisation."]}, "run_times": {"this_property": ["r²SCAN DFPT Γ-point phonons, permittivity and Born charges with their ground state (16 atoms, 4×4×4 k-mesh, further k-points of its own for the field's response): 45 s on 16 vCPUs (AMD EPYC).", "r²SCAN single point with Berry-phase polarisation, 3 runs (16 atoms, 5×5×5 k-mesh): 16 to 33 s each on 4 vCPUs (AMD EPYC), summing to 79 s.", "Together these used 17 vCPU-minutes."]}}